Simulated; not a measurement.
{"series": "P in place of As at the dislocations of GaAs", "what_changes": "the dislocation", "about": "These values are gathered from the members' own records, and the series may have further members that aren't given here. A pair of members is compared in the methods that have both. The methods disagree on it if two put it in opposite orders, each by more than any stated margin, and it's otherwise too close to tell if one is within that margin. Signs are counted likewise. A percentage is null where the mean size is within the margin. Agreement between methods doesn't show that they're right.", "quantities": [{"quantity": "the binding energy at the best place found, with the Fermi level at mid-gap unless a note says otherwise, in eV (positive for attraction)", "methods_and_checks": ["Plane-wave PAW DFT, on periodic arrays of dislocations 1 to 4 nm apart. r²SCAN relaxed the structures, and the other methods are single points. This kind of calculation missed its small check against measurements. In Si, r²SCAN binds neutral O 44% and neutral B 90% more strongly than measured, and neutral Au 53% more weakly, though measurements average over sites. A weaker check of sites, mostly against images of nitride alloys, passed with 9 of 10: in eight cases in GaN, AlN and diamond (four from one experiment) r²SCAN puts the solute on the observed side of the core, as its size alone would, and in GaN it picks the dislocation that gathers more Al, but not the one that gathers more Mg. Binding energies in other hosts, and the charge levels, are unchecked."], "members": [{"member": "30° Shockley partial (As core)", "r²SCAN": 0.11, "HSE06": 0.11, "dielectric-dependent r²SCAN hybrid": 0.11}, {"member": "30° Shockley partial (Ga core)", "r²SCAN": 0.07, "HSE06": 0.08, "dielectric-dependent r²SCAN hybrid": 0.08}, {"member": "90° Shockley partial (As core; double period)", "r²SCAN": 0.15, "HSE06": 0.15, "dielectric-dependent r²SCAN hybrid": 0.16}, {"member": "90° Shockley partial (Ga core; double period)", "r²SCAN": 0.1, "HSE06": 0.1, "dielectric-dependent r²SCAN hybrid": 0.1}, {"member": "Frank partial of vacancy type (As core)", "note": "Its Fermi level is 58% of the way up the gap. Its record lists doubts.", "r²SCAN": 0.16, "HSE06": 0.16, "dielectric-dependent r²SCAN hybrid": 0.16}, {"member": "Frank partial of vacancy type (Ga core)", "r²SCAN": 0.13, "HSE06": 0.13, "dielectric-dependent r²SCAN hybrid": 0.13}, {"member": "Lomer edge dislocation (As core)", "note": "Its Fermi level is 47% of the way up the gap. In r²SCAN the clean cell would itself take up charge at that Fermi level, so the neutral line isn't the true reference there. Its record lists other doubts.", "r²SCAN": 0.3, "HSE06": 0.3, "dielectric-dependent r²SCAN hybrid": 0.31}, {"member": "Lomer edge dislocation (Ga core)", "note": "Its Fermi level is 47% of the way up the gap. In r²SCAN the clean cell would itself take up charge at that Fermi level, so the neutral line isn't the true reference there. Its record lists other doubts.", "r²SCAN": 0.2, "HSE06": 0.2, "dielectric-dependent r²SCAN hybrid": 0.21}, {"member": "perfect screw dislocation (glide set)", "r²SCAN": 0.05, "HSE06": 0.05, "dielectric-dependent r²SCAN hybrid": 0.06}, {"member": "perfect 60° dislocation (As core)", "r²SCAN": 0.19, "HSE06": 0.19, "dielectric-dependent r²SCAN hybrid": 0.19}, {"member": "perfect 60° dislocation (Ga core)", "r²SCAN": 0.13, "HSE06": 0.13, "dielectric-dependent r²SCAN hybrid": 0.14}], "agreement": {"margin": 0.03, "all methods": {"on_each_member's_sign": {"agree": 11, "disagree": 0}, "on_each_pair's_order": {"agree": 38, "disagree": 0, "too_close_to_tell": 17}}, "HSE06 against r²SCAN": {"on_each_member's_sign": {"agree": 11, "disagree": 0}, "on_each_pair's_order": {"agree": 39, "disagree": 0, "too_close_to_tell": 16}, "mean_difference": 0.000909, "mean_absolute_difference_as_percent_of_the_mean_size": 0.6, "mean_absolute_difference_in_changes_between_members_as_percent_of_their_mean_size": 2.3}, "dielectric-dependent r²SCAN hybrid against r²SCAN": {"on_each_member's_sign": {"agree": 11, "disagree": 0}, "on_each_pair's_order": {"agree": 38, "disagree": 0, "too_close_to_tell": 17}, "mean_difference": 0.00545, "mean_absolute_difference_as_percent_of_the_mean_size": 3.8, "mean_absolute_difference_in_changes_between_members_as_percent_of_their_mean_size": 6.9}}}]}